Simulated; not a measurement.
{"material": "ScSb on β-Ga₂O₃(001)", "family": "contacts to zinc oxide and gallium oxide", "design": {"semiconductor": "beta-Ga2O3", "face": "(001)", "contact": "ScSb"}, "name": "ScSb on β-Ga₂O₃(001)", "semiconductor": "beta-Ga2O3", "semiconductor_face": "(001)", "contact": "ScSb", "contact_structure": "relaxed from COD 1527139", "contact_space_group": "Fm-3m", "spin": "none, so any magnetic order is left out", "terminating_element": null, "segregated_element": null, "method": "Periodic cells of alternating semiconductor and contact, each with two interfaces and its own orientation of the contact, which takes the strain. The learned potential PET-MAD chose each cell's endings and arrangement. The DFT code then relaxed all but the semiconductor's middle in r²SCAN (PAW, 480 eV). A barrier joins r²SCAN's Fermi level to the bulk's HSE06 band edges through the electrostatic potential in that middle. It and the interface energy are means of the cell's two interfaces. The interface energy is against the bulk semiconductor and the strained contact, whose strain energy is the learned potential's, at the chemical potentials given, which are in the middle of any range that is left free, and against the pure element for any added atoms. That with no reservoir has each cell at the potentials that favour it least, of those that the two crystals allow. A relaxation has settled once its forces are under 0.12 eV/Å and the next step promises under 0.03 eV, or once they are under 0.35 eV/Å and two steps have gained under 0.03 eV.", "check_against_measurements": {"summary": "This method failed its comparison with measurements on such contacts. Against published electron barriers of 28 contacts on ZnO and β-Ga₂O₃, it was 0.57 eV off (root mean square), and 0.28 eV too low on average. The difference between two contacts was 0.75 eV off, which is worse than the 0.25 eV of predicting none, as it makes barriers vary with the metal far more than measured ones do. Compounds and interface energies are unchecked. That comparison came before the search was made to favour stoichiometric faces, and a rerun of most of its cases was still worse than predicting none. The calculated gaps of ZnO and β-Ga₂O₃ are only 2.50 and 4.19 eV, against a measured 3.35 (as quoted in Allen's thesis, University of Canterbury, 2008) and 4.88 (as quoted by Mock et al., Physical Review B 96, 245205, 2017), so hole barriers are probably too low. So these values are this method's, and aren't known to be a real contact's.", "properties": {}}, "notes": ["every interface is clean and at 0 K; the search lets the outer 3 to 4 Å of each crystal mix, which for a reactive metal can take up most or all of the contact, as that may be only 11 Å thick", "the search is short and can miss the lowest arrangement, and the barriers have no image lowering or band bending", "the k-mesh is shifted to leave out the zone's centre, so states at a band's very edge aren't sampled; a negative barrier means that the Fermi level lies in the band, and its size is rough", "in choosing the cells, any more or less O than a stoichiometric face has was priced at whichever end of the semiconductor's range of chemical potentials favours it least"], "caution": "Some of these results are doubtful; see the notes after them.", "electron_barrier_eV": -0.08, "hole_barrier_eV": 4.26, "hse06_band_gap_eV": 4.19, "interface_energy_J_per_m2": -2.11, "interface_energy_with_no_reservoir_J_per_m2": 0.06, "values_are": "means over the cells", "cells_without_a_result": 0, "barrier_standard_error_eV": 0.14, "barrier_standard_error_is": "from the 0.27 eV by which such a contact's cells usually scatter", "chemical_potentials_against_the_elements_eV": {"Ga": -2.61, "O": -1.74, "Sc": -1.14, "Sb": -1.14}, "cells": [{"contact_face": "(110)", "contact_strains_percent": [6.4, -4.6], "area_angstrom2": 74.5, "formula": "Ga64O105Sb16Sc21", "electron_barrier_eV": -0.19, "hole_barrier_eV": 4.38, "interface_energy_J_per_m2": -2.42, "rough_electron_barriers_at_the_semiconductors_upper_and_lower_faces_from_the_field_in_its_middle_eV": [-0.44, 0.06], "k_mesh": [4, 4, 1], "largest_force_eV_per_angstrom": 0.095, "relaxation_settled": true, "thickest_mixed_layer_angstrom": 1.1, "contact_atoms": 37, "contact_atoms_over_3.6_angstrom_from_the_semiconductors": 17, "structure_from_the_learned_potential": {"lattice_angstrom": [[4.557, 6.128, 0.0], [-7.596, 6.128, 0.0], [1.71, -3.683, 36.328]], "species": ["Sb", "Sc", "Sb", "Sb", "Sc", "Sc", "Sc", "Sc", "O", "O", "O", "Sc", "O", "O", "O", "O", "O", "Ga", "Ga", "Ga", "Ga", "O", "O", "O", "O", "Ga", "Ga", "Ga", "Ga", "O", "O", "O", "O", "O", "O", "O", "O", "Ga", "Ga", "Ga", "Ga", "O", "O", "O", "O", "Ga", "Ga", "Ga", "Ga", "O", "O", "O", "O", "O", "O", "O", "O", "Ga", "Ga", "Ga", "Ga", "O", "O", "O", "O", "Ga", "Ga", "Ga", "Ga", "O", "O", "O", "O", "O", "O", "O", "O", "Ga", "Ga", "Ga", "Ga", "O", "O", "O", "O", "Ga", "Ga", "Ga", "Ga", "O", "O", "O", "O", "O", "O", "O", "O", "Ga", "Ga", "Ga", "Ga", "O", "O", "O", "O", "Ga", "Ga", "Ga", "Ga", "O", "O", "O", "O", "O", "O", "O", "O", "Ga", "Ga", "Ga", "Ga", "O", "O", "O", "O", "Ga", "Ga", "Ga", "Ga", "O", "O", "O", "O", "O", "O", "O", "O", "Ga", "Ga", "Ga", "Ga", "O", "O", "O", "O", "Ga", "Ga", "Ga", "Ga", "O", "O", "O", "O", "O", "O", "O", "O", "Ga", "Ga", "Ga", "Ga", "O", "O", "O", "Ga", "O", "Ga", "Ga", "Ga", "O", "O", "O", "O", "O", "O", "O", "O", "Sc", "Sc", "Sc", "Sc", "Sc", "O", "Sc", "Sb", "Sb", "Sb", "Sb", "Sc", "Sc", "Sc", "Sb", "Sb", "Sb", "Sc", "Sc", "Sc", "Sb", "Sb", "Sb", "Sc", "Sc", "Sc", "Sb", "Sb", "Sb"], "cartesian_positions_angstrom": [[-1.458, 7.049, -13.977], [-1.717, 3.069, -13.882], [2.517, 6.47, -13.954], [-5.452, 6.761, -13.918], [-1.292, 9.844, -13.442], [-4.775, 9.592, -13.314], [0.204, 5.381, -12.377], [-3.285, 5.484, -12.39], [-3.038, 10.128, -12.102], [-1.542, 4.098, -12.059], [-4.521, 3.922, -11.963], [-7.579, 6.128, -11.965], [1.483, 3.888, -11.913], [0.035, 6.236, -10.68], [-3.068, 6.247, -10.666], [3.145, 6.22, -10.621], [-6.173, 6.241, -10.609], [-1.526, 3.398, -10.243], [-3.034, 9.524, -10.221], [0.001, 9.463, -10.186], [1.522, 3.342, -10.129], [-1.536, 8.481, -10.057], [-4.539, 8.481, -10.052], [1.545, 8.479, -10.038], [-0.026, 2.361, -10.04], [1.571, 6.581, -9.537], [-1.519, 6.599, -9.518], [-4.599, 6.577, -9.519], [-0.007, 0.495, -9.287], [-1.519, 4.689, -8.906], [-4.574, 4.665, -8.878], [1.536, 4.682, -8.855], [-3.036, 10.77, -8.825], [0.008, 6.758, -8.155], [-3.047, 6.746, -8.145], [-6.063, 6.762, -8.082], [3.023, 6.76, -8.075], [0.002, 4.856, -7.438], [-3.045, 4.849, -7.438], [-1.514, 10.929, -7.411], [3.036, 4.819, -7.399], [0.003, 2.926, -7.209], [-3.047, 2.934, -7.196], [-1.516, 9.022, -7.187], [-4.557, 9.039, -7.179], [-3.039, 8.059, -6.802], [0.007, 8.064, -6.802], [-1.528, 1.993, -6.776], [-6.077, 8.099, -6.763], [-3.033, 11.312, -6.283], [-4.558, 5.185, -6.288], [1.513, 5.183, -6.283], [-1.519, 5.181, -6.299], [0.004, 7.603, -5.048], [-1.519, 1.486, -5.041], [-3.04, 7.603, -5.046], [-6.08, 7.603, -5.031], [-3.038, 10.878, -4.484], [-4.557, 4.751, -4.484], [1.519, 4.751, -4.484], [-1.519, 4.751, -4.484], [0.0, 3.757, -4.196], [-4.557, 9.885, -4.196], [-3.038, 3.757, -4.196], [-1.519, 9.885, -4.196], [0.0, 1.848, -3.866], [-4.557, 7.976, -3.866], [1.519, 7.976, -3.866], [-1.519, 7.976, -3.866], [-3.038, 12.213, -3.178], [-4.557, 6.085, -3.178], [1.519, 6.085, -3.178], [-1.519, 6.085, -3.178], [0.0, 8.141, -2.462], [-1.519, 2.013, -2.462], [-3.038, 8.141, -2.462], [-6.076, 8.141, -2.462], [0.0, 6.251, -1.775], [3.038, 6.251, -1.775], [-3.038, 6.251, -1.775], [-6.076, 6.251, -1.775], [0.0, 4.341, -1.445], [3.038, 4.341, -1.445], [-3.038, 4.341, -1.445], [-1.519, 10.469, -1.445], [0.0, 9.476, -1.156], [-1.519, 3.348, -1.156], [-3.038, 9.476, -1.156], [1.519, 3.348, -1.156], [0.0, 0.476, -0.616], [-4.557, 6.604, -0.616], [1.519, 6.604, -0.616], [-1.519, 6.604, -0.616], [0.0, 9.008, 0.616], [-1.519, 2.88, 0.616], [-3.038, 9.008, 0.616], [1.519, 2.88, 0.616], [0.0, 0.008, 1.156], [-4.557, 6.136, 1.156], [1.519, 6.136, 1.156], [-1.519, 6.136, 1.156], [0.0, 5.143, 1.445], [3.038, 5.143, 1.445], [-3.038, 5.143, 1.445], [-6.076, 5.143, 1.445], [0.0, 3.233, 1.775], [-4.557, 9.361, 1.775], [-3.038, 3.233, 1.775], [-1.519, 9.361, 1.775], [0.0, 1.343, 2.462], [-4.557, 7.471, 2.462], [1.519, 7.471, 2.462], [-1.519, 7.471, 2.462], [0.0, 9.527, 3.178], [-1.519, 3.399, 3.178], [-3.038, 9.527, 3.178], [1.519, 3.399, 3.178], [0.0, 7.636, 3.866], [-1.519, 1.509, 3.866], [-3.038, 7.636, 3.866], [-6.076, 7.636, 3.866], [0.0, 5.727, 4.196], [3.038, 5.727, 4.196], [-3.038, 5.727, 4.196], [-6.076, 5.727, 4.196], [-4.557, 4.734, 4.484], [-1.519, 4.734, 4.484], [-3.038, 10.861, 4.484], [1.519, 4.734, 4.484], [0.003, 1.874, 5.065], [-4.562, 7.985, 5.077], [1.516, 8.012, 5.053], [-1.512, 8.004, 5.067], [-4.554, 4.314, 6.306], [-1.522, 4.289, 6.291], [-3.026, 10.381, 6.272], [1.498, 4.278, 6.282], [1.517, 7.531, 6.789], [0.005, 1.378, 6.799], [-4.558, 7.531, 6.833], [-1.511, 7.58, 6.825], [3.031, 6.524, 7.146], [-3.018, 6.58, 7.221], [-0.001, 6.587, 7.262], [-6.078, 6.548, 7.26], [-3.035, 4.662, 7.415], [-0.01, 4.657, 7.398], [3.035, 4.598, 7.363], [-1.517, 10.745, 7.412], [-3.06, 2.741, 8.131], [0.002, 2.713, 8.165], [-1.483, 8.888, 8.193], [-4.596, 8.882, 8.162], [-3.041, 10.9, 8.796], [-4.497, 4.864, 8.95], [-1.482, 4.797, 8.852], [1.422, 4.799, 8.858], [-1.518, 2.84, 9.402], [1.495, 2.962, 9.528], [0.046, 9.123, 9.592], [-3.044, 9.106, 9.603], [3.018, 7.089, 9.796], [-6.12, 7.182, 10.101], [-3.094, 7.235, 9.961], [-3.086, 12.212, 10.04], [-0.077, 7.205, 10.208], [-4.551, 6.177, 10.258], [1.476, 6.173, 10.06], [-1.628, 6.171, 10.045], [-2.893, 3.231, 10.706], [-1.461, 9.49, 10.745], [-4.623, 9.492, 10.732], [-0.043, 2.972, 10.94], [-2.979, 11.705, 11.827], [1.466, 5.771, 11.859], [-4.806, 6.02, 12.138], [-1.729, 5.668, 11.869], [-6.502, 7.572, 12.306], [-1.561, 3.639, 12.149], [-1.414, 10.408, 12.475], [2.861, 4.394, 12.454], [-0.092, 6.812, 12.568], [1.639, 2.998, 13.35], [-3.296, 5.942, 13.732], [0.919, 9.08, 14.045], [-2.98, 8.721, 14.043], [-0.736, 1.034, 14.694], [-0.079, 4.941, 14.651], [-5.745, 8.878, 15.394], [-1.146, 9.275, 16.197], [-1.74, 3.296, 16.287], [2.739, 5.182, 16.701], [-5.672, 6.039, 15.824], [-1.668, 6.358, 16.42], [-2.885, 12.304, 18.591], [-3.682, 6.042, 18.446], [0.485, 6.107, 18.482], [0.365, 3.022, 18.183], [-3.305, 9.163, 18.185], [0.786, 9.139, 18.3], [-5.322, 9.256, 20.306], [-1.248, 9.156, 20.356], [-1.692, 3.104, 20.293], [2.53, 6.197, 20.627], [-5.451, 6.12, 20.729], [-1.562, 6.162, 20.466]]}, "structure_relaxed_in_r2scan": {"lattice_angstrom": [[4.557, 6.128, 0.0], [-7.596, 6.128, 0.0], [1.815, -3.921, 36.19]], "species": ["Sb", "Sc", "Sb", "Sb", "Sc", "Sc", "Sc", "Sc", "O", "O", "O", "Sc", "O", "O", "O", "O", "O", "Ga", "Ga", "Ga", "Ga", "O", "O", "O", "O", "Ga", "Ga", "Ga", "Ga", "O", "O", "O", "O", "O", "O", "O", "O", "Ga", "Ga", "Ga", "Ga", "O", "O", "O", "O", "Ga", "Ga", "Ga", "Ga", "O", "O", "O", "O", "O", "O", "O", "O", "Ga", "Ga", "Ga", "Ga", "O", "O", "O", "O", "Ga", "Ga", "Ga", "Ga", "O", "O", "O", "O", "O", "O", "O", "O", "Ga", "Ga", "Ga", "Ga", "O", "O", "O", "O", "Ga", "Ga", "Ga", "Ga", "O", "O", "O", "O", "O", "O", "O", "O", "Ga", "Ga", "Ga", "Ga", "O", "O", "O", "O", "Ga", "Ga", "Ga", "Ga", "O", "O", "O", "O", "O", "O", "O", "O", "Ga", "Ga", "Ga", "Ga", "O", "O", "O", "O", "Ga", "Ga", "Ga", "Ga", "O", "O", "O", "O", "O", "O", "O", "O", "Ga", "Ga", "Ga", "Ga", "O", "O", "O", "O", "Ga", "Ga", "Ga", "Ga", "O", "O", "O", "O", "O", "O", "O", "O", "Ga", "Ga", "Ga", "Ga", "O", "O", "O", "Ga", "O", "Ga", "Ga", "Ga", "O", "O", "O", "O", "O", "O", "O", "O", "Sc", "Sc", "Sc", "Sc", "Sc", "O", "Sc", "Sb", "Sb", "Sb", "Sb", "Sc", "Sc", "Sc", "Sb", "Sb", "Sb", "Sc", "Sc", "Sc", "Sb", "Sb", "Sb", "Sc", "Sc", "Sc", "Sb", "Sb", "Sb"], "cartesian_positions_angstrom": [[-1.484, 7.06, -13.928], [-1.682, 3.145, -13.88], [2.491, 6.537, -13.894], [-5.472, 6.811, -13.864], [-1.27, 9.861, -13.494], [-4.793, 9.65, -13.384], [0.231, 5.393, -12.388], [-3.304, 5.487, -12.388], [-3.042, 10.14, -12.073], [-1.536, 4.114, -12.027], [-4.549, 3.947, -11.927], [-7.578, 6.098, -11.98], [1.516, 3.916, -11.88], [0.04, 6.23, -10.647], [-3.072, 6.24, -10.633], [3.158, 6.25, -10.58], [-6.182, 6.268, -10.57], [-1.526, 3.406, -10.251], [-3.034, 9.531, -10.238], [-0.006, 9.473, -10.187], [1.532, 3.355, -10.134], [-1.538, 8.494, -9.983], [-4.532, 8.498, -9.969], [1.541, 8.502, -9.976], [-0.022, 2.4, -9.958], [1.577, 6.593, -9.554], [-1.517, 6.601, -9.536], [-4.6, 6.588, -9.53], [-0.003, 0.519, -9.291], [-1.52, 4.691, -8.873], [-4.577, 4.67, -8.841], [1.543, 4.688, -8.82], [-3.034, 10.768, -8.798], [0.007, 6.761, -8.124], [-3.048, 6.748, -8.112], [-6.072, 6.764, -8.044], [3.035, 6.764, -8.04], [0.004, 4.871, -7.45], [-3.044, 4.862, -7.45], [-1.515, 10.941, -7.423], [3.039, 4.832, -7.412], [0.004, 2.95, -7.129], [-3.047, 2.951, -7.126], [-1.515, 9.041, -7.11], [-4.556, 9.058, -7.101], [-3.038, 8.065, -6.803], [0.008, 8.069, -6.802], [-1.526, 1.999, -6.774], [-6.077, 8.105, -6.759], [-3.033, 11.321, -6.261], [-4.558, 5.192, -6.267], [1.516, 5.196, -6.262], [-1.518, 5.19, -6.277], [0.004, 7.618, -5.025], [-1.518, 1.502, -5.018], [-3.04, 7.617, -5.023], [-6.08, 7.617, -5.007], [-3.038, 10.878, -4.484], [-4.557, 4.751, -4.484], [1.519, 4.751, -4.484], [-1.519, 4.751, -4.484], [0.0, 3.757, -4.196], [-4.557, 9.885, -4.196], [-3.038, 3.757, -4.196], [-1.519, 9.885, -4.196], [0.0, 1.848, -3.866], [-4.557, 7.976, -3.866], [1.519, 7.976, -3.866], [-1.519, 7.976, -3.866], [-3.038, 12.213, -3.178], [-4.557, 6.085, -3.178], [1.519, 6.085, -3.178], [-1.519, 6.085, -3.178], [0.0, 8.141, -2.462], [-1.519, 2.013, -2.462], [-3.038, 8.141, -2.462], [-6.076, 8.141, -2.462], [0.0, 6.251, -1.775], [3.038, 6.251, -1.775], [-3.038, 6.251, -1.775], [-6.076, 6.251, -1.775], [0.0, 4.341, -1.445], [3.038, 4.341, -1.445], [-3.038, 4.341, -1.445], [-1.519, 10.469, -1.445], [0.0, 9.476, -1.156], [-1.519, 3.348, -1.156], [-3.038, 9.476, -1.156], [1.519, 3.348, -1.156], [0.0, 0.476, -0.616], [-4.557, 6.604, -0.616], [1.519, 6.604, -0.616], [-1.519, 6.604, -0.616], [0.0, 9.008, 0.616], [-1.519, 2.88, 0.616], [-3.038, 9.008, 0.616], [1.519, 2.88, 0.616], [0.0, 0.008, 1.156], [-4.557, 6.136, 1.156], [1.519, 6.136, 1.156], [-1.519, 6.136, 1.156], [0.0, 5.143, 1.445], [3.038, 5.143, 1.445], [-3.038, 5.143, 1.445], [-6.076, 5.143, 1.445], [0.0, 3.233, 1.775], [-4.557, 9.361, 1.775], [-3.038, 3.233, 1.775], [-1.519, 9.361, 1.775], [0.0, 1.343, 2.462], [-4.557, 7.471, 2.462], [1.519, 7.471, 2.462], [-1.519, 7.471, 2.462], [0.0, 9.527, 3.178], [-1.519, 3.399, 3.178], [-3.038, 9.527, 3.178], [1.519, 3.399, 3.178], [0.0, 7.636, 3.866], [-1.519, 1.509, 3.866], [-3.038, 7.636, 3.866], [-6.076, 7.636, 3.866], [0.0, 5.727, 4.196], [3.038, 5.727, 4.196], [-3.038, 5.727, 4.196], [-6.076, 5.727, 4.196], [-4.557, 4.734, 4.484], [-1.519, 4.734, 4.484], [-3.038, 10.861, 4.484], [1.519, 4.734, 4.484], [0.001, 1.864, 5.034], [-4.563, 7.975, 5.047], [1.516, 8.0, 5.025], [-1.514, 7.992, 5.039], [-4.555, 4.314, 6.287], [-1.529, 4.293, 6.272], [-3.032, 10.371, 6.249], [1.497, 4.272, 6.258], [1.516, 7.546, 6.791], [-0.004, 1.391, 6.797], [-4.567, 7.536, 6.832], [-1.519, 7.587, 6.827], [3.027, 6.523, 7.077], [-3.028, 6.576, 7.152], [-0.005, 6.583, 7.182], [-6.088, 6.541, 7.183], [-3.043, 4.664, 7.434], [-0.016, 4.66, 7.397], [3.031, 4.596, 7.368], [-1.521, 10.738, 7.42], [-3.056, 2.757, 8.099], [-0.014, 2.735, 8.125], [-1.483, 8.897, 8.161], [-4.612, 8.884, 8.131], [-3.058, 10.899, 8.753], [-4.518, 4.873, 8.924], [-1.5, 4.818, 8.824], [1.422, 4.817, 8.809], [-1.52, 2.856, 9.419], [1.487, 2.983, 9.526], [0.032, 9.122, 9.61], [-3.062, 9.112, 9.642], [2.994, 7.092, 9.74], [-6.136, 7.186, 10.024], [-3.106, 7.227, 9.925], [-3.105, 12.223, 9.995], [-0.101, 7.206, 10.154], [-4.572, 6.189, 10.267], [1.45, 6.182, 10.047], [-1.642, 6.154, 10.092], [-2.915, 3.218, 10.676], [-1.485, 9.514, 10.711], [-4.643, 9.517, 10.705], [-0.063, 2.998, 10.866], [-3.014, 11.689, 11.746], [1.407, 5.717, 11.805], [-4.842, 6.064, 12.133], [-1.712, 5.618, 11.875], [-6.564, 7.647, 12.223], [-1.613, 3.564, 12.208], [-1.474, 10.457, 12.456], [2.846, 4.438, 12.486], [-0.112, 6.757, 12.64], [1.754, 2.953, 13.306], [-3.42, 5.917, 13.803], [0.75, 9.19, 14.008], [-2.916, 8.688, 14.019], [-0.854, 1.184, 14.327], [-0.0, 4.8, 14.606], [-5.729, 8.757, 15.367], [-1.128, 9.291, 16.224], [-1.751, 3.204, 16.153], [3.004, 5.218, 16.41], [-5.398, 5.995, 16.114], [-1.504, 6.326, 16.313], [-2.716, 12.132, 18.432], [-3.502, 5.926, 18.349], [0.658, 5.943, 18.264], [0.395, 2.868, 18.074], [-3.265, 9.062, 18.152], [0.875, 9.001, 18.242], [-5.249, 9.141, 20.195], [-1.167, 8.956, 20.262], [-1.607, 2.957, 20.178], [2.656, 6.031, 20.518], [-5.299, 5.974, 20.663], [-1.358, 5.974, 20.353]]}}, {"contact_face": "(110)", "contact_strains_percent": [6.4, -4.6], "area_angstrom2": 74.5, "formula": "Ga65O107Sb17Sc20", "electron_barrier_eV": 0.01, "hole_barrier_eV": 4.18, "interface_energy_J_per_m2": -2.2, "rough_electron_barriers_at_the_semiconductors_upper_and_lower_faces_from_the_field_in_its_middle_eV": [0.07, -0.05], "k_mesh": [4, 4, 1], "largest_force_eV_per_angstrom": 0.104, "relaxation_settled": true, "thickest_mixed_layer_angstrom": 3.4, "contact_atoms": 37, "contact_atoms_over_3.6_angstrom_from_the_semiconductors": 16, "structure_from_the_learned_potential": {"lattice_angstrom": [[4.557, 6.128, 0.0], [-7.596, 6.128, 0.0], [-2.401, -1.39, 38.324]], "species": ["Sb", "Sb", "Sb", "Sc", "Sb", "O", "O", "Sc", "Sc", "Sc", "Sc", "Sc", "O", "O", "O", "O", "O", "O", "O", "O", "Ga", "Ga", "O", "O", "Ga", "Ga", "O", "O", "Ga", "Ga", "Ga", "Ga", "O", "O", "O", "O", "O", "O", "O", "O", "Ga", "Ga", "Ga", "Ga", "O", "O", "O", "O", "Ga", "Ga", "Ga", "Ga", "O", "O", "O", "O", "O", "O", "O", "O", "Ga", "Ga", "Ga", "Ga", "O", "O", "O", "O", "Ga", "Ga", "Ga", "Ga", "O", "O", "O", "O", "O", "O", "O", "O", "Ga", "Ga", "Ga", "Ga", "O", "O", "O", "O", "Ga", "Ga", "Ga", "Ga", "O", "O", "O", "O", "O", "O", "O", "O", "Ga", "Ga", "Ga", "Ga", "O", "O", "O", "O", "Ga", "Ga", "Ga", "Ga", "O", "O", "O", "O", "O", "O", "O", "O", "Ga", "Ga", "Ga", "Ga", "O", "O", "O", "O", "Ga", "Ga", "Ga", "Ga", "O", "O", "O", "O", "O", "O", "O", "O", "Ga", "Ga", "Ga", "Ga", "O", "O", "O", "O", "Ga", "Ga", "Ga", "Ga", "O", "O", "O", "O", "O", "O", "O", "O", "Ga", "Ga", "Ga", "Ga", "O", "O", "Ga", "Ga", "Ga", "O", "Ga", "O", "O", "O", "O", "O", "Sc", "O", "O", "O", "O", "Sc", "Sc", "Sc", "O", "Sc", "Sb", "Sb", "Ga", "Sb", "Sb", "Sc", "Sc", "Sc", "Sb", "Sb", "Sb", "Sc", "Sc", "Sc", "Sb", "Sb", "Sb", "Sc", "Sc", "Sc", "Sb", "Sb", "Sb"], "cartesian_positions_angstrom": [[2.688, 4.918, -15.497], [-3.13, 2.841, -15.498], [-1.913, 5.515, -14.752], [-6.766, 6.145, -15.154], [-4.001, 7.481, -14.493], [0.204, 0.468, -13.285], [1.544, 6.448, -12.859], [1.558, 8.401, -12.589], [0.053, 5.072, -12.408], [3.255, 5.304, -12.487], [-6.067, 7.606, -12.254], [-2.173, 8.069, -12.128], [-0.265, 9.031, -12.114], [-1.492, 3.624, -11.985], [1.516, 3.703, -11.915], [-3.134, 9.796, -11.832], [-2.942, 6.57, -10.88], [-6.021, 6.347, -10.758], [-0.067, 6.073, -10.704], [3.116, 6.071, -10.639], [-0.051, 9.434, -10.263], [-1.502, 3.327, -10.158], [1.521, 8.38, -10.189], [0.026, 2.3, -9.996], [1.491, 3.412, -10.037], [-3.135, 9.552, -9.992], [-1.596, 8.49, -9.925], [-4.625, 8.494, -9.862], [-4.476, 6.556, -9.626], [1.531, 6.521, -9.555], [-1.544, 6.523, -9.513], [0.047, 0.431, -9.482], [-4.474, 4.672, -9.05], [-1.56, 4.636, -8.872], [1.504, 4.71, -8.782], [-3.007, 10.848, -8.753], [-0.019, 6.748, -8.17], [-3.042, 6.719, -8.151], [3.03, 6.767, -8.139], [-6.042, 6.722, -8.126], [-3.038, 4.818, -7.452], [-0.003, 4.861, -7.382], [-1.53, 10.999, -7.373], [3.038, 4.894, -7.345], [-3.048, 2.903, -7.264], [0.015, 2.932, -7.204], [-1.525, 9.07, -7.194], [-4.545, 9.087, -7.154], [-0.009, 8.076, -6.822], [-3.038, 8.068, -6.812], [-6.06, 8.074, -6.811], [-1.516, 1.967, -6.809], [-3.038, 11.382, -6.247], [-4.543, 5.153, -6.31], [1.508, 5.244, -6.259], [-1.532, 5.177, -6.292], [-0.002, 7.621, -5.064], [-1.522, 1.504, -5.057], [-3.038, 7.601, -5.058], [-6.072, 7.611, -5.055], [-3.038, 10.878, -4.484], [-4.557, 4.751, -4.484], [1.519, 4.751, -4.484], [-1.519, 4.751, -4.484], [0.0, 3.757, -4.196], [-4.557, 9.885, -4.196], [-3.038, 3.757, -4.196], [-1.519, 9.885, -4.196], [0.0, 1.848, -3.866], [-4.557, 7.976, -3.866], [1.519, 7.976, -3.866], [-1.519, 7.976, -3.866], [-3.038, 12.213, -3.178], [-4.557, 6.085, -3.178], [1.519, 6.085, -3.178], [-1.519, 6.085, -3.178], [0.0, 8.141, -2.462], [-1.519, 2.013, -2.462], [-3.038, 8.141, -2.462], [-6.076, 8.141, -2.462], [0.0, 6.251, -1.775], [3.038, 6.251, -1.775], [-3.038, 6.251, -1.775], [-6.076, 6.251, -1.775], [0.0, 4.341, -1.445], [3.038, 4.341, -1.445], [-3.038, 4.341, -1.445], [-1.519, 10.469, -1.445], [0.0, 9.476, -1.156], [-1.519, 3.348, -1.156], [-3.038, 9.476, -1.156], [1.519, 3.348, -1.156], [0.0, 0.476, -0.616], [-4.557, 6.604, -0.616], [1.519, 6.604, -0.616], [-1.519, 6.604, -0.616], [0.0, 9.008, 0.616], [-1.519, 2.88, 0.616], [-3.038, 9.008, 0.616], [1.519, 2.88, 0.616], [0.0, 0.008, 1.156], [-4.557, 6.136, 1.156], [1.519, 6.136, 1.156], [-1.519, 6.136, 1.156], [0.0, 5.143, 1.445], [3.038, 5.143, 1.445], [-3.038, 5.143, 1.445], [-6.076, 5.143, 1.445], [0.0, 3.233, 1.775], [-4.557, 9.361, 1.775], [-3.038, 3.233, 1.775], [-1.519, 9.361, 1.775], [0.0, 1.343, 2.462], [-4.557, 7.471, 2.462], [1.519, 7.471, 2.462], [-1.519, 7.471, 2.462], [0.0, 9.527, 3.178], [-1.519, 3.399, 3.178], [-3.038, 9.527, 3.178], [1.519, 3.399, 3.178], [0.0, 7.636, 3.866], [-1.519, 1.509, 3.866], [-3.038, 7.636, 3.866], [-6.076, 7.636, 3.866], [0.0, 5.727, 4.196], [3.038, 5.727, 4.196], [-3.038, 5.727, 4.196], [-6.076, 5.727, 4.196], [-4.557, 4.734, 4.484], [-1.519, 4.734, 4.484], [-3.038, 10.861, 4.484], [1.519, 4.734, 4.484], [-0.001, 1.877, 5.045], [-4.555, 7.996, 5.051], [1.519, 8.009, 5.04], [-1.519, 8.002, 5.051], [-4.56, 4.292, 6.286], [-1.526, 4.295, 6.277], [-3.034, 10.404, 6.277], [1.525, 4.282, 6.279], [1.519, 7.527, 6.784], [0.006, 1.376, 6.787], [-1.517, 7.564, 6.811], [-4.557, 7.552, 6.812], [-0.002, 6.573, 7.185], [-6.068, 6.547, 7.163], [-3.033, 6.593, 7.246], [3.033, 6.544, 7.17], [0.006, 4.655, 7.385], [-3.046, 4.671, 7.398], [-1.524, 10.762, 7.42], [3.043, 4.612, 7.42], [-3.052, 2.742, 8.111], [-0.002, 2.734, 8.103], [-1.514, 8.866, 8.17], [-4.545, 8.857, 8.155], [-1.516, 4.834, 8.806], [-4.516, 4.838, 8.87], [-3.042, 10.935, 8.839], [1.475, 4.788, 8.858], [-1.52, 2.87, 9.353], [-3.028, 9.085, 9.552], [0.051, 9.077, 9.567], [1.438, 2.922, 9.563], [-6.118, 7.151, 9.922], [0.03, 7.162, 10.027], [-1.468, 6.124, 10.089], [1.546, 6.127, 10.126], [-4.609, 6.142, 10.167], [3.044, 7.138, 9.922], [-3.052, 12.254, 10.16], [-3.007, 7.157, 10.273], [-1.442, 9.442, 10.689], [-4.632, 9.346, 10.663], [-2.929, 3.286, 10.694], [-0.154, 3.246, 10.738], [-1.584, 3.509, 12.071], [-3.071, 11.445, 11.809], [1.637, 5.571, 11.892], [-1.467, 5.636, 11.984], [-4.607, 5.76, 11.999], [-1.491, 10.354, 12.436], [-4.546, 10.207, 12.389], [-3.094, 6.976, 12.614], [-3.079, 8.9, 12.932], [0.239, 6.04, 13.149], [0.623, 8.84, 14.072], [0.71, 3.497, 14.5], [-1.651, 2.709, 15.538], [-2.047, 11.691, 15.122], [-1.579, 7.013, 15.329], [0.288, 5.281, 16.832], [-0.766, 9.695, 16.795], [-6.179, 7.62, 16.922], [-2.611, 4.713, 17.11], [-3.495, 8.551, 17.04], [3.175, 6.369, 16.638], [-2.769, 6.774, 19.316], [-3.688, 10.743, 19.159], [-1.7, 2.406, 18.852], [-5.521, 5.631, 19.126], [1.106, 3.479, 18.983], [0.051, 7.612, 18.681], [-6.203, 7.569, 21.196], [0.494, 5.712, 20.809], [-0.326, 9.556, 20.809], [3.143, 6.689, 21.081], [-2.092, 4.422, 21.028], [-3.325, 8.742, 21.499]]}, "structure_relaxed_in_r2scan": {"lattice_angstrom": [[4.557, 6.128, 0.0], [-7.596, 6.128, 0.0], [-1.61, -1.464, 38.266]], "species": ["Sb", "Sb", "Sb", "Sc", "Sb", "O", "O", "Sc", "Sc", "Sc", "Sc", "Sc", "O", "O", "O", "O", "O", "O", "O", "O", "Ga", "Ga", "O", "O", "Ga", "Ga", "O", "O", "Ga", "Ga", "Ga", "Ga", "O", "O", "O", "O", "O", "O", "O", "O", "Ga", "Ga", "Ga", "Ga", "O", "O", "O", "O", "Ga", "Ga", "Ga", "Ga", "O", "O", "O", "O", "O", "O", "O", "O", "Ga", "Ga", "Ga", "Ga", "O", "O", "O", "O", "Ga", "Ga", "Ga", "Ga", "O", "O", "O", "O", "O", "O", "O", "O", "Ga", "Ga", "Ga", "Ga", "O", "O", "O", "O", "Ga", "Ga", "Ga", "Ga", "O", "O", "O", "O", "O", "O", "O", "O", "Ga", "Ga", "Ga", "Ga", "O", "O", "O", "O", "Ga", "Ga", "Ga", "Ga", "O", "O", "O", "O", "O", "O", "O", "O", "Ga", "Ga", "Ga", "Ga", "O", "O", "O", "O", "Ga", "Ga", "Ga", "Ga", "O", "O", "O", "O", "O", "O", "O", "O", "Ga", "Ga", "Ga", "Ga", "O", "O", "O", "O", "Ga", "Ga", "Ga", "Ga", "O", "O", "O", "O", "O", "O", "O", "O", "Ga", "Ga", "Ga", "Ga", "O", "O", "Ga", "Ga", "Ga", "O", "Ga", "O", "O", "O", "O", "O", "Sc", "O", "O", "O", "O", "Sc", "Sc", "Sc", "O", "Sc", "Sb", "Sb", "Ga", "Sb", "Sb", "Sc", "Sc", "Sc", "Sb", "Sb", "Sb", "Sc", "Sc", "Sc", "Sb", "Sb", "Sb", "Sc", "Sc", "Sc", "Sb", "Sb", "Sb"], "cartesian_positions_angstrom": [[2.405, 4.811, -15.207], [-3.169, 2.955, -15.356], [-1.807, 5.474, -14.812], [-7.095, 6.132, -15.239], [-4.007, 7.451, -14.59], [0.178, 0.491, -13.28], [1.608, 6.503, -12.689], [1.626, 8.459, -12.62], [0.172, 5.052, -12.469], [3.331, 5.328, -12.493], [-6.014, 7.601, -12.386], [-2.115, 8.082, -12.192], [-0.24, 9.023, -12.072], [-1.451, 3.689, -11.937], [1.531, 3.623, -11.856], [-3.091, 9.777, -11.804], [-2.91, 6.594, -10.881], [-5.998, 6.437, -10.764], [-0.032, 6.044, -10.679], [3.164, 6.058, -10.587], [-0.017, 9.416, -10.253], [-1.481, 3.35, -10.144], [1.554, 8.396, -10.116], [0.008, 2.329, -9.836], [1.517, 3.353, -10.01], [-3.083, 9.533, -9.98], [-1.551, 8.48, -9.864], [-4.568, 8.504, -9.739], [-4.439, 6.57, -9.664], [1.559, 6.505, -9.613], [-1.5, 6.525, -9.537], [0.075, 0.444, -9.488], [-4.474, 4.69, -9.041], [-1.551, 4.655, -8.834], [1.522, 4.694, -8.764], [-2.973, 10.843, -8.736], [-0.009, 6.744, -8.14], [-3.032, 6.723, -8.135], [3.038, 6.755, -8.095], [-6.046, 6.729, -8.092], [-3.03, 4.842, -7.459], [0.004, 4.879, -7.395], [-1.524, 11.012, -7.381], [3.038, 4.908, -7.362], [-3.044, 2.929, -7.189], [0.015, 2.959, -7.1], [-1.518, 9.082, -7.127], [-4.544, 9.105, -7.065], [-0.002, 8.074, -6.824], [-3.036, 8.071, -6.819], [-6.06, 8.083, -6.806], [-1.513, 1.967, -6.809], [-3.034, 11.379, -6.231], [-4.539, 5.164, -6.294], [1.51, 5.25, -6.239], [-1.528, 5.198, -6.268], [-0.0, 7.636, -5.04], [-1.522, 1.516, -5.032], [-3.036, 7.617, -5.038], [-6.071, 7.619, -5.029], [-3.038, 10.878, -4.484], [-4.557, 4.751, -4.484], [1.519, 4.751, -4.484], [-1.519, 4.751, -4.484], [0.0, 3.757, -4.196], [-4.557, 9.885, -4.196], [-3.038, 3.757, -4.196], [-1.519, 9.885, -4.196], [0.0, 1.848, -3.866], [-4.557, 7.976, -3.866], [1.519, 7.976, -3.866], [-1.519, 7.976, -3.866], [-3.038, 12.213, -3.178], [-4.557, 6.085, -3.178], [1.519, 6.085, -3.178], [-1.519, 6.085, -3.178], [0.0, 8.141, -2.462], [-1.519, 2.013, -2.462], [-3.038, 8.141, -2.462], [-6.076, 8.141, -2.462], [0.0, 6.251, -1.775], [3.038, 6.251, -1.775], [-3.038, 6.251, -1.775], [-6.076, 6.251, -1.775], [0.0, 4.341, -1.445], [3.038, 4.341, -1.445], [-3.038, 4.341, -1.445], [-1.519, 10.469, -1.445], [0.0, 9.476, -1.156], [-1.519, 3.348, -1.156], [-3.038, 9.476, -1.156], [1.519, 3.348, -1.156], [0.0, 0.476, -0.616], [-4.557, 6.604, -0.616], [1.519, 6.604, -0.616], [-1.519, 6.604, -0.616], [0.0, 9.008, 0.616], [-1.519, 2.88, 0.616], [-3.038, 9.008, 0.616], [1.519, 2.88, 0.616], [0.0, 0.008, 1.156], [-4.557, 6.136, 1.156], [1.519, 6.136, 1.156], [-1.519, 6.136, 1.156], [0.0, 5.143, 1.445], [3.038, 5.143, 1.445], [-3.038, 5.143, 1.445], [-6.076, 5.143, 1.445], [0.0, 3.233, 1.775], [-4.557, 9.361, 1.775], [-3.038, 3.233, 1.775], [-1.519, 9.361, 1.775], [0.0, 1.343, 2.462], [-4.557, 7.471, 2.462], [1.519, 7.471, 2.462], [-1.519, 7.471, 2.462], [0.0, 9.527, 3.178], [-1.519, 3.399, 3.178], [-3.038, 9.527, 3.178], [1.519, 3.399, 3.178], [0.0, 7.636, 3.866], [-1.519, 1.509, 3.866], [-3.038, 7.636, 3.866], [-6.076, 7.636, 3.866], [0.0, 5.727, 4.196], [3.038, 5.727, 4.196], [-3.038, 5.727, 4.196], [-6.076, 5.727, 4.196], [-4.557, 4.734, 4.484], [-1.519, 4.734, 4.484], [-3.038, 10.861, 4.484], [1.519, 4.734, 4.484], [-0.0, 1.86, 5.025], [-4.556, 7.984, 5.029], [1.521, 7.996, 5.018], [-1.518, 7.988, 5.028], [-4.555, 4.286, 6.266], [-1.52, 4.292, 6.258], [-3.03, 10.397, 6.258], [1.527, 4.277, 6.261], [1.525, 7.527, 6.785], [0.007, 1.372, 6.791], [-1.514, 7.564, 6.812], [-4.558, 7.551, 6.814], [0.003, 6.562, 7.113], [-6.065, 6.532, 7.102], [-3.031, 6.58, 7.167], [3.035, 6.528, 7.106], [0.012, 4.649, 7.4], [-3.041, 4.662, 7.409], [-1.518, 10.746, 7.438], [3.049, 4.598, 7.437], [-3.036, 2.746, 8.08], [-0.003, 2.736, 8.074], [-1.503, 8.865, 8.141], [-4.539, 8.857, 8.127], [-1.504, 4.848, 8.78], [-4.51, 4.844, 8.837], [-3.035, 10.934, 8.813], [1.485, 4.79, 8.83], [-1.511, 2.861, 9.356], [-3.018, 9.081, 9.586], [0.068, 9.076, 9.597], [1.441, 2.922, 9.594], [-6.105, 7.143, 9.882], [0.045, 7.152, 9.975], [-1.46, 6.125, 10.105], [1.559, 6.118, 10.14], [-4.59, 6.15, 10.165], [3.055, 7.118, 9.87], [-3.038, 12.25, 10.164], [-2.998, 7.158, 10.211], [-1.437, 9.459, 10.657], [-4.622, 9.358, 10.648], [-2.901, 3.285, 10.643], [-0.146, 3.234, 10.696], [-1.57, 3.508, 12.097], [-3.06, 11.432, 11.781], [1.661, 5.527, 11.868], [-1.451, 5.628, 11.959], [-4.593, 5.738, 11.962], [-1.468, 10.354, 12.465], [-4.525, 10.198, 12.423], [-3.083, 6.934, 12.693], [-3.052, 8.859, 12.858], [0.264, 5.987, 13.174], [0.66, 8.818, 13.935], [0.64, 3.38, 14.437], [-1.72, 2.685, 15.521], [-2.142, 11.604, 15.124], [-1.516, 6.914, 15.283], [0.24, 5.25, 16.876], [-0.875, 9.492, 16.752], [-6.236, 7.594, 16.939], [-2.705, 4.701, 17.004], [-3.701, 8.757, 17.021], [3.064, 6.338, 16.579], [-2.931, 6.818, 19.131], [-3.856, 10.697, 19.143], [-1.825, 2.406, 18.926], [-5.674, 5.564, 18.978], [0.891, 3.452, 19.0], [-0.029, 7.54, 18.81], [-6.069, 7.561, 21.094], [0.544, 5.546, 20.978], [-0.517, 9.594, 20.858], [3.215, 6.702, 21.103], [-2.246, 4.559, 20.904], [-3.314, 8.693, 21.253]]}}, {"contact_face": "(100)", "contact_strains_percent": [4.2, 3.3], "area_angstrom2": 74.5, "formula": "Ga64O102Sb14Sc20", "electron_barrier_eV": -0.04, "hole_barrier_eV": 4.23, "interface_energy_J_per_m2": -1.57, "rough_electron_barriers_at_the_semiconductors_upper_and_lower_faces_from_the_field_in_its_middle_eV": [-0.36, 0.27], "k_mesh": [4, 2, 1], "largest_force_eV_per_angstrom": 0.062, "relaxation_settled": true, "thickest_mixed_layer_angstrom": 1.2, "contact_atoms": 34, "contact_atoms_over_3.6_angstrom_from_the_semiconductors": 14, "structure_from_the_learned_potential": {"lattice_angstrom": [[-6.077, 0.0, 0.0], [0.0, -12.256, 0.0], [-2.886, -4.107, 35.872]], "species": ["Sc", "Sc", "Sb", "Sb", "Sc", "Sc", "Sb", "Sb", "O", "O", "Sb", "Sc", "Sb", "Sc", "Sc", "Sc", "O", "O", "O", "O", "Ga", "Ga", "Ga", "Ga", "O", "O", "O", "O", "Ga", "Ga", "Ga", "Ga", "O", "O", "O", "O", "O", "O", "O", "O", "Ga", "Ga", "Ga", "Ga", "O", "O", "O", "O", "Ga", "Ga", "Ga", "Ga", "O", "O", "O", "O", "O", "O", "O", "O", "Ga", "Ga", "Ga", "Ga", "O", "O", "O", "O", "Ga", "Ga", "Ga", "Ga", "O", "O", "O", "O", "O", "O", "O", "O", "Ga", "Ga", "Ga", "Ga", "O", "O", "O", "O", "Ga", "Ga", "Ga", "Ga", "O", "O", "O", "O", "O", "O", "O", "O", "Ga", "Ga", "Ga", "Ga", "O", "O", "O", "O", "Ga", "Ga", "Ga", "Ga", "O", "O", "O", "O", "O", "O", "O", "O", "Ga", "Ga", "Ga", "Ga", "O", "O", "O", "O", "Ga", "Ga", "Ga", "Ga", "O", "O", "O", "O", "O", "O", "O", "O", "Ga", "Ga", "Ga", "Ga", "O", "O", "O", "O", "Ga", "Ga", "Ga", "Ga", "O", "O", "O", "O", "O", "O", "O", "O", "Ga", "Ga", "Ga", "Ga", "O", "Ga", "O", "O", "Ga", "O", "Ga", "Ga", "O", "O", "O", "O", "O", "O", "O", "Sc", "O", "Sc", "Sc", "Sc", "Sc", "Sb", "Sb", "Sb", "Sb", "Sc", "Sc", "Sc", "Sc", "Sb", "Sc", "Sb", "Sc", "Sb", "Sc", "Sb"], "cartesian_positions_angstrom": [[-0.32, -2.238, -15.506], [-0.237, -8.331, -15.392], [-3.276, -2.14, -15.301], [-0.333, -11.408, -15.332], [-3.328, -5.166, -15.264], [-3.346, -11.311, -15.21], [-3.231, -8.269, -15.121], [-0.28, -5.31, -15.197], [-3.324, -5.179, -13.302], [-3.542, -11.564, -13.253], [-5.833, -2.158, -12.654], [-5.34, -11.521, -12.444], [-5.963, -8.553, -12.43], [-2.01, -6.352, -12.378], [-2.448, -0.742, -12.343], [-4.88, -4.968, -12.046], [-0.524, -5.706, -11.18], [-1.547, -12.059, -10.826], [-3.337, -6.042, -10.821], [-4.588, -11.984, -10.694], [-3.087, -2.614, -10.41], [-1.476, -8.893, -10.268], [-4.627, -8.88, -10.174], [-0.17, -2.764, -10.177], [-4.691, -3.928, -10.126], [-3.051, -9.812, -9.972], [-1.684, -3.746, -9.745], [-0.033, -9.912, -9.644], [-1.528, -5.601, -9.491], [-3.069, -11.744, -9.495], [-0.042, -11.808, -9.455], [-4.46, -5.637, -9.261], [-1.533, -7.499, -8.932], [-0.04, -1.44, -8.864], [-3.092, -1.411, -8.834], [-4.599, -7.538, -8.84], [-6.072, -5.489, -8.174], [-1.563, -11.639, -8.131], [-4.571, -11.625, -8.099], [-2.994, -5.512, -8.075], [-4.552, -1.279, -7.444], [-1.553, -1.29, -7.435], [-0.008, -7.436, -7.423], [-3.023, -7.442, -7.396], [-4.557, -3.231, -7.24], [-3.042, -9.331, -7.162], [-1.508, -3.187, -7.097], [-0.013, -9.304, -7.049], [-1.525, -10.318, -6.796], [-4.57, -10.308, -6.785], [-6.073, -4.158, -6.786], [-3.029, -4.129, -6.768], [-4.556, -7.04, -6.286], [-3.05, -0.947, -6.269], [-1.512, -7.042, -6.288], [-0.004, -0.95, -6.293], [-4.554, -10.777, -5.032], [-3.043, -4.652, -5.037], [-1.526, -10.785, -5.039], [0.005, -4.663, -5.046], [-4.557, -7.505, -4.484], [-3.038, -1.377, -4.484], [-1.519, -7.505, -4.484], [0.0, -1.377, -4.484], [-4.557, -2.371, -4.196], [-3.038, -8.498, -4.196], [-1.519, -2.371, -4.196], [0.0, -8.498, -4.196], [-4.557, -4.28, -3.866], [-3.038, -10.408, -3.866], [-1.519, -4.28, -3.866], [0.0, -10.408, -3.866], [-4.557, -6.171, -3.178], [-3.038, -0.043, -3.178], [-1.519, -6.171, -3.178], [0.0, -0.043, -3.178], [-4.557, -10.242, -2.462], [-3.038, -4.115, -2.462], [-1.519, -10.242, -2.462], [0.0, -4.115, -2.462], [-4.557, -12.133, -1.775], [-3.038, -6.005, -1.775], [-1.519, -12.133, -1.775], [0.0, -6.005, -1.775], [-4.557, -1.787, -1.445], [-3.038, -7.915, -1.445], [-1.519, -1.787, -1.445], [0.0, -7.915, -1.445], [-4.557, -8.908, -1.156], [-3.038, -2.78, -1.156], [-1.519, -8.908, -1.156], [0.0, -2.78, -1.156], [-4.557, -5.652, -0.616], [-3.038, -11.78, -0.616], [-1.519, -5.652, -0.616], [0.0, -11.78, -0.616], [-4.557, -9.376, 0.616], [-3.038, -3.248, 0.616], [-1.519, -9.376, 0.616], [0.0, -3.248, 0.616], [-4.557, -6.119, 1.156], [-3.038, -12.247, 1.156], [-1.519, -6.119, 1.156], [0.0, -12.247, 1.156], [-4.557, -0.985, 1.445], [-3.038, -7.113, 1.445], [-1.519, -0.985, 1.445], [0.0, -7.113, 1.445], [-4.557, -2.894, 1.775], [-3.038, -9.022, 1.775], [-1.519, -2.894, 1.775], [0.0, -9.022, 1.775], [-4.557, -4.785, 2.462], [-3.038, -10.913, 2.462], [-1.519, -4.785, 2.462], [0.0, -10.913, 2.462], [-4.557, -8.857, 3.178], [-3.038, -2.729, 3.178], [-1.519, -8.857, 3.178], [0.0, -2.729, 3.178], [-4.557, -10.747, 3.866], [-3.038, -4.619, 3.866], [-1.519, -10.747, 3.866], [0.0, -4.619, 3.866], [-4.557, -0.401, 4.196], [-3.038, -6.529, 4.196], [-1.519, -0.401, 4.196], [0.0, -6.529, 4.196], [-4.557, -7.522, 4.484], [-3.038, -1.394, 4.484], [-1.519, -7.522, 4.484], [0.0, -1.394, 4.484], [-4.559, -4.246, 5.059], [-3.042, -10.401, 5.062], [-1.516, -4.235, 5.051], [0.004, -10.396, 5.059], [-4.568, -7.98, 6.283], [-3.034, -1.819, 6.312], [-1.507, -8.016, 6.252], [-0.01, -1.844, 6.279], [-1.517, -4.705, 6.796], [-6.066, -10.85, 6.808], [-3.044, -10.86, 6.815], [-4.551, -4.719, 6.811], [-3.03, -5.723, 7.104], [-1.514, -11.822, 7.225], [-4.558, -11.84, 7.231], [-6.078, -5.69, 7.209], [-3.036, -7.645, 7.363], [-6.075, -7.63, 7.39], [-4.569, -1.502, 7.405], [-1.516, -1.486, 7.427], [-3.058, -9.511, 8.126], [-4.559, -3.364, 8.145], [-6.065, -9.53, 8.159], [-1.511, -3.382, 8.173], [-1.516, -7.466, 8.728], [-6.076, -1.319, 8.834], [-4.57, -7.46, 8.919], [-3.022, -1.339, 9.021], [-1.54, -9.369, 9.38], [-6.059, -3.191, 9.489], [-3.04, -3.22, 9.587], [-4.582, -9.247, 9.697], [-3.061, -5.114, 9.707], [-1.557, -6.088, 9.892], [-1.554, -11.195, 9.99], [-6.046, -5.141, 9.975], [-0.008, -12.151, 10.02], [-4.559, -11.142, 10.041], [-4.472, -6.148, 10.205], [-3.065, -12.18, 10.25], [-2.954, -8.874, 10.719], [-0.125, -8.906, 10.765], [-4.596, -3.08, 10.812], [-1.452, -3.182, 10.876], [-0.043, -0.79, 11.607], [-1.575, -6.398, 11.747], [-3.079, -0.628, 12.011], [-1.567, -8.372, 12.006], [-4.54, -6.05, 12.063], [-0.191, -4.911, 12.143], [-4.651, -1.865, 12.371], [-1.501, -1.857, 12.38], [-3.665, -6.2, 13.909], [-3.054, -9.254, 14.513], [-3.11, -3.221, 14.552], [-0.072, -0.221, 14.743], [-0.369, -6.388, 14.759], [-3.114, -12.198, 14.808], [-0.074, -3.297, 14.989], [-6.058, -9.454, 14.969], [-3.098, -9.301, 17.692], [-3.154, -6.32, 17.399], [-0.09, -6.274, 17.685], [-0.116, -3.217, 17.747], [-3.147, -3.335, 17.647], [-3.089, -0.172, 17.605], [-0.047, -0.182, 17.771], [-0.069, -9.371, 17.692]]}, "structure_relaxed_in_r2scan": {"lattice_angstrom": [[-6.077, 0.0, 0.0], [0.0, -12.256, 0.0], [-2.985, -4.193, 35.856]], "species": ["Sc", "Sc", "Sb", "Sb", "Sc", "Sc", "Sb", "Sb", "O", "O", "Sb", "Sc", "Sb", "Sc", "Sc", "Sc", "O", "O", "O", "O", "Ga", "Ga", "Ga", "Ga", "O", "O", "O", "O", "Ga", "Ga", "Ga", "Ga", "O", "O", "O", "O", "O", "O", "O", "O", "Ga", "Ga", "Ga", "Ga", "O", "O", "O", "O", "Ga", "Ga", "Ga", "Ga", "O", "O", "O", "O", "O", "O", "O", "O", "Ga", "Ga", "Ga", "Ga", "O", "O", "O", "O", "Ga", "Ga", "Ga", "Ga", "O", "O", "O", "O", "O", "O", "O", "O", "Ga", "Ga", "Ga", "Ga", "O", "O", "O", "O", "Ga", "Ga", "Ga", "Ga", "O", "O", "O", "O", "O", "O", "O", "O", "Ga", "Ga", "Ga", "Ga", "O", "O", "O", "O", "Ga", "Ga", "Ga", "Ga", "O", "O", "O", "O", "O", "O", "O", "O", "Ga", "Ga", "Ga", "Ga", "O", "O", "O", "O", "Ga", "Ga", "Ga", "Ga", "O", "O", "O", "O", "O", "O", "O", "O", "Ga", "Ga", "Ga", "Ga", "O", "O", "O", "O", "Ga", "Ga", "Ga", "Ga", "O", "O", "O", "O", "O", "O", "O", "O", "Ga", "Ga", "Ga", "Ga", "O", "Ga", "O", "O", "Ga", "O", "Ga", "Ga", "O", "O", "O", "O", "O", "O", "O", "Sc", "O", "Sc", "Sc", "Sc", "Sc", "Sb", "Sb", "Sb", "Sb", "Sc", "Sc", "Sc", "Sc", "Sb", "Sc", "Sb", "Sc", "Sb", "Sc", "Sb"], "cartesian_positions_angstrom": [[-0.227, -2.15, -15.511], [-0.149, -8.259, -15.285], [-3.177, -2.122, -15.3], [-0.223, -11.348, -15.291], [-3.255, -5.137, -15.241], [-3.219, -11.329, -15.181], [-3.156, -8.235, -15.066], [-0.206, -5.225, -15.064], [-3.259, -5.147, -13.267], [-3.438, -11.584, -13.214], [-5.798, -2.13, -12.635], [-5.236, -11.527, -12.504], [-6.063, -8.652, -12.368], [-1.898, -6.297, -12.423], [-2.408, -0.832, -12.346], [-4.827, -4.881, -12.084], [-0.414, -5.71, -11.15], [-1.6, -12.091, -10.76], [-3.202, -6.028, -10.771], [-4.634, -11.951, -10.664], [-3.069, -2.627, -10.374], [-1.507, -8.918, -10.212], [-4.673, -8.899, -10.175], [-0.153, -2.763, -10.184], [-4.656, -3.918, -10.089], [-3.088, -9.812, -9.916], [-1.648, -3.753, -9.706], [-0.069, -9.912, -9.547], [-1.55, -5.617, -9.537], [-3.101, -11.755, -9.504], [-0.088, -11.813, -9.482], [-4.46, -5.653, -9.296], [-1.535, -7.504, -8.879], [-0.047, -1.445, -8.828], [-3.11, -1.423, -8.792], [-4.601, -7.54, -8.826], [-6.071, -5.495, -8.161], [-1.582, -11.642, -8.095], [-4.58, -11.626, -8.069], [-3.023, -5.508, -8.054], [-4.572, -1.261, -7.439], [-1.569, -1.281, -7.439], [-0.015, -7.415, -7.431], [-3.026, -7.421, -7.403], [-4.574, -3.211, -7.168], [-3.042, -9.308, -7.102], [-1.52, -3.176, -7.038], [-0.016, -9.279, -6.983], [-1.524, -10.31, -6.801], [-4.573, -10.295, -6.792], [-6.088, -4.171, -6.802], [-3.043, -4.131, -6.776], [-4.56, -7.036, -6.264], [-3.062, -0.935, -6.244], [-1.516, -7.026, -6.263], [-0.02, -0.935, -6.266], [-4.555, -10.759, -5.014], [-3.044, -4.636, -5.017], [-1.525, -10.766, -5.02], [0.002, -4.644, -5.029], [-4.557, -7.505, -4.484], [-3.038, -1.377, -4.484], [-1.519, -7.505, -4.484], [0.0, -1.377, -4.484], [-4.557, -2.371, -4.196], [-3.038, -8.498, -4.196], [-1.519, -2.371, -4.196], [0.0, -8.498, -4.196], [-4.557, -4.28, -3.866], [-3.038, -10.408, -3.866], [-1.519, -4.28, -3.866], [0.0, -10.408, -3.866], [-4.557, -6.171, -3.178], [-3.038, -0.043, -3.178], [-1.519, -6.171, -3.178], [0.0, -0.043, -3.178], [-4.557, -10.242, -2.462], [-3.038, -4.115, -2.462], [-1.519, -10.242, -2.462], [0.0, -4.115, -2.462], [-4.557, -12.133, -1.775], [-3.038, -6.005, -1.775], [-1.519, -12.133, -1.775], [0.0, -6.005, -1.775], [-4.557, -1.787, -1.445], [-3.038, -7.915, -1.445], [-1.519, -1.787, -1.445], [0.0, -7.915, -1.445], [-4.557, -8.908, -1.156], [-3.038, -2.78, -1.156], [-1.519, -8.908, -1.156], [0.0, -2.78, -1.156], [-4.557, -5.652, -0.616], [-3.038, -11.78, -0.616], [-1.519, -5.652, -0.616], [0.0, -11.78, -0.616], [-4.557, -9.376, 0.616], [-3.038, -3.248, 0.616], [-1.519, -9.376, 0.616], [0.0, -3.248, 0.616], [-4.557, -6.119, 1.156], [-3.038, -12.247, 1.156], [-1.519, -6.119, 1.156], [0.0, -12.247, 1.156], [-4.557, -0.985, 1.445], [-3.038, -7.113, 1.445], [-1.519, -0.985, 1.445], [0.0, -7.113, 1.445], [-4.557, -2.894, 1.775], [-3.038, -9.022, 1.775], [-1.519, -2.894, 1.775], [0.0, -9.022, 1.775], [-4.557, -4.785, 2.462], [-3.038, -10.913, 2.462], [-1.519, -4.785, 2.462], [0.0, -10.913, 2.462], [-4.557, -8.857, 3.178], [-3.038, -2.729, 3.178], [-1.519, -8.857, 3.178], [0.0, -2.729, 3.178], [-4.557, -10.747, 3.866], [-3.038, -4.619, 3.866], [-1.519, -10.747, 3.866], [0.0, -4.619, 3.866], [-4.557, -0.401, 4.196], [-3.038, -6.529, 4.196], [-1.519, -0.401, 4.196], [0.0, -6.529, 4.196], [-4.557, -7.522, 4.484], [-3.038, -1.394, 4.484], [-1.519, -7.522, 4.484], [0.0, -1.394, 4.484], [-4.56, -4.265, 5.034], [-3.041, -10.403, 5.035], [-1.516, -4.258, 5.03], [0.004, -10.402, 5.034], [-4.563, -7.977, 6.271], [-3.034, -1.838, 6.276], [-1.508, -8.004, 6.238], [-0.003, -1.846, 6.258], [-1.518, -4.717, 6.8], [-6.07, -10.841, 6.812], [-3.04, -10.845, 6.816], [-4.553, -4.721, 6.814], [-3.034, -5.733, 7.049], [-1.516, -11.836, 7.134], [-4.555, -11.84, 7.151], [-6.075, -5.708, 7.153], [-3.035, -7.653, 7.39], [-6.072, -7.648, 7.41], [-4.56, -1.503, 7.413], [-1.516, -1.493, 7.422], [-3.028, -9.504, 8.102], [-4.572, -3.368, 8.109], [-6.084, -9.514, 8.124], [-1.502, -3.381, 8.128], [-1.515, -7.446, 8.721], [-6.075, -1.307, 8.807], [-4.557, -7.459, 8.918], [-3.034, -1.328, 8.903], [-1.531, -9.357, 9.414], [-6.065, -3.186, 9.501], [-3.037, -3.209, 9.588], [-4.565, -9.23, 9.792], [-3.061, -5.106, 9.674], [-1.563, -6.086, 9.921], [-1.547, -11.213, 9.918], [-6.054, -5.133, 9.975], [-0.001, -12.159, 10.045], [-4.556, -11.148, 9.978], [-4.473, -6.122, 10.213], [-3.061, -12.192, 10.18], [-2.924, -8.895, 10.723], [-0.124, -8.919, 10.753], [-4.584, -3.013, 10.742], [-1.478, -3.102, 10.796], [-0.042, -0.784, 11.621], [-1.607, -6.412, 11.738], [-3.08, -0.702, 11.862], [-1.528, -8.382, 12.112], [-4.532, -6.043, 12.055], [-0.185, -4.958, 12.216], [-4.647, -1.862, 12.393], [-1.513, -1.845, 12.41], [-3.597, -6.245, 13.898], [-3.084, -9.328, 14.53], [-3.118, -3.202, 14.57], [-0.074, -0.276, 14.781], [-0.36, -6.451, 14.727], [-3.114, -12.281, 14.932], [-0.083, -3.37, 14.996], [-6.099, -9.524, 14.926], [-3.107, -9.328, 17.685], [-3.172, -6.337, 17.415], [-0.108, -6.325, 17.665], [-0.128, -3.255, 17.768], [-3.157, -3.314, 17.643], [-3.118, -0.186, 17.723], [-0.083, -0.209, 17.793], [-0.08, -9.4, 17.701]]}}, {"contact_face": "(110)", "contact_strains_percent": [3.3, -1.8], "area_angstrom2": 74.5, "formula": "Ga64O106Sb17Sc21", "electron_barrier_eV": -0.08, "hole_barrier_eV": 4.27, "interface_energy_J_per_m2": -2.25, "rough_electron_barriers_at_the_semiconductors_upper_and_lower_faces_from_the_field_in_its_middle_eV": [-0.14, -0.02], "k_mesh": [4, 2, 1], "largest_force_eV_per_angstrom": 0.084, "relaxation_settled": true, "thickest_mixed_layer_angstrom": 1.2, "contact_atoms": 38, "contact_atoms_over_3.6_angstrom_from_the_semiconductors": 19, "structure_from_the_learned_potential": {"lattice_angstrom": [[-6.077, 0.0, 0.0], [0.0, -12.256, 0.0], [-2.556, -1.504, 37.551]], "species": ["Sb", "Sb", "Sc", "Sb", "Sb", "Sc", "Sc", "O", "Sc", "Sc", "Sc", "O", "O", "O", "O", "O", "O", "O", "O", "Ga", "Ga", "Ga", "O", "Ga", "O", "O", "O", "Ga", "Ga", "Ga", "Ga", "O", "O", "O", "O", "O", "O", "O", "O", "Ga", "Ga", "Ga", "Ga", "O", "O", "O", "O", "Ga", "Ga", "Ga", "Ga", "O", "O", "O", "O", "O", "O", "O", "O", "Ga", "Ga", "Ga", "Ga", "O", "O", "O", "O", "Ga", "Ga", "Ga", "Ga", "O", "O", "O", "O", "O", "O", "O", "O", "Ga", "Ga", "Ga", "Ga", "O", "O", "O", "O", "Ga", "Ga", "Ga", "Ga", "O", "O", "O", "O", "O", "O", "O", "O", "Ga", "Ga", "Ga", "Ga", "O", "O", "O", "O", "Ga", "Ga", "Ga", "Ga", "O", "O", "O", "O", "O", "O", "O", "O", "Ga", "Ga", "Ga", "Ga", "O", "O", "O", "O", "Ga", "Ga", "Ga", "Ga", "O", "O", "O", "O", "O", "O", "O", "O", "Ga", "Ga", "Ga", "Ga", "O", "O", "O", "O", "Ga", "Ga", "Ga", "Ga", "O", "O", "O", "O", "O", "O", "O", "O", "Ga", "Ga", "Ga", "Ga", "O", "O", "O", "Ga", "Ga", "Ga", "Ga", "O", "O", "O", "O", "O", "O", "O", "O", "O", "Sc", "Sc", "Sc", "Sc", "O", "Sc", "Sb", "Sc", "Sb", "Sb", "Sb", "Sc", "Sc", "Sc", "Sb", "Sb", "Sb", "Sc", "Sc", "Sc", "Sb", "Sb", "Sb", "Sc", "Sc", "Sc", "Sb", "Sb", "Sb"], "cartesian_positions_angstrom": [[-4.268, -3.413, -14.904], [-4.457, -11.322, -14.528], [-1.55, -11.241, -14.82], [-4.728, -6.922, -14.627], [-1.158, -5.631, -14.081], [-1.766, -2.841, -13.324], [-6.003, -9.101, -12.972], [-0.931, -10.884, -12.985], [-3.04, -7.269, -12.311], [-4.81, -4.272, -12.097], [-5.986, -0.206, -12.078], [-3.148, -2.821, -11.959], [-0.133, -2.42, -11.996], [-4.491, -8.537, -11.785], [-1.432, -8.308, -11.848], [-5.982, -5.664, -10.884], [-3.161, -5.839, -10.921], [-4.618, -12.253, -10.688], [-1.358, -0.163, -10.65], [-3.066, -2.746, -10.112], [-0.141, -2.658, -10.087], [-1.482, -8.975, -10.119], [-4.654, -3.685, -10.005], [-4.508, -9.058, -10.019], [-2.963, -10.036, -9.926], [-6.066, -10.011, -9.974], [-1.572, -3.744, -9.798], [-1.481, -5.652, -9.72], [-2.98, -11.929, -9.665], [-4.602, -5.704, -9.506], [-6.06, -11.839, -9.319], [-1.525, -7.513, -8.982], [-3.048, -1.439, -8.836], [-4.556, -7.597, -8.893], [-6.065, -1.475, -8.715], [-3.068, -5.513, -8.211], [-6.076, -5.522, -8.162], [-4.545, -11.634, -8.098], [-1.522, -11.656, -8.097], [-3.044, -7.374, -7.439], [-0.009, -7.385, -7.422], [-4.544, -1.284, -7.369], [-1.513, -1.284, -7.348], [-4.543, -3.217, -7.184], [-3.042, -9.296, -7.21], [-0.013, -9.312, -7.226], [-1.521, -3.202, -7.116], [-3.033, -4.214, -6.818], [-6.071, -4.189, -6.809], [-1.536, -10.292, -6.807], [-4.559, -10.283, -6.8], [-4.562, -7.057, -6.292], [-3.036, -0.913, -6.263], [-1.528, -7.055, -6.302], [0.013, -0.902, -6.248], [-4.558, -10.749, -5.051], [-3.04, -4.666, -5.054], [-1.522, -10.754, -5.054], [0.003, -4.658, -5.052], [-4.557, -7.505, -4.484], [-3.038, -1.377, -4.484], [-1.519, -7.505, -4.484], [0.0, -1.377, -4.484], [-4.557, -2.371, -4.196], [-3.038, -8.498, -4.196], [-1.519, -2.371, -4.196], [0.0, -8.498, -4.196], [-4.557, -4.28, -3.866], [-3.038, -10.408, -3.866], [-1.519, -4.28, -3.866], [0.0, -10.408, -3.866], [-4.557, -6.171, -3.178], [-3.038, -0.043, -3.178], [-1.519, -6.171, -3.178], [0.0, -0.043, -3.178], [-4.557, -10.242, -2.462], [-3.038, -4.115, -2.462], [-1.519, -10.242, -2.462], [0.0, -4.115, -2.462], [-4.557, -12.133, -1.775], [-3.038, -6.005, -1.775], [-1.519, -12.133, -1.775], [0.0, -6.005, -1.775], [-4.557, -1.787, -1.445], [-3.038, -7.915, -1.445], [-1.519, -1.787, -1.445], [0.0, -7.915, -1.445], [-4.557, -8.908, -1.156], [-3.038, -2.78, -1.156], [-1.519, -8.908, -1.156], [0.0, -2.78, -1.156], [-4.557, -5.652, -0.616], [-3.038, -11.78, -0.616], [-1.519, -5.652, -0.616], [0.0, -11.78, -0.616], [-4.557, -9.376, 0.616], [-3.038, -3.248, 0.616], [-1.519, -9.376, 0.616], [0.0, -3.248, 0.616], [-4.557, -6.119, 1.156], [-3.038, -12.247, 1.156], [-1.519, -6.119, 1.156], [0.0, -12.247, 1.156], [-4.557, -0.985, 1.445], [-3.038, -7.113, 1.445], [-1.519, -0.985, 1.445], [0.0, -7.113, 1.445], [-4.557, -2.894, 1.775], [-3.038, -9.022, 1.775], [-1.519, -2.894, 1.775], [0.0, -9.022, 1.775], [-4.557, -4.785, 2.462], [-3.038, -10.913, 2.462], [-1.519, -4.785, 2.462], [0.0, -10.913, 2.462], [-4.557, -8.857, 3.178], [-3.038, -2.729, 3.178], [-1.519, -8.857, 3.178], [0.0, -2.729, 3.178], [-4.557, -10.747, 3.866], [-3.038, -4.619, 3.866], [-1.519, -10.747, 3.866], [0.0, -4.619, 3.866], [-4.557, -0.401, 4.196], [-3.038, -6.529, 4.196], [-1.519, -0.401, 4.196], [0.0, -6.529, 4.196], [-4.557, -7.522, 4.484], [-3.038, -1.394, 4.484], [-1.519, -7.522, 4.484], [0.0, -1.394, 4.484], [-4.554, -4.258, 5.047], [-3.036, -10.382, 5.054], [-1.52, -4.258, 5.041], [-0.005, -10.387, 5.058], [-4.552, -7.991, 6.288], [-3.042, -1.825, 6.28], [-1.509, -7.989, 6.277], [-0.014, -1.843, 6.259], [-1.515, -4.723, 6.792], [-4.538, -4.721, 6.802], [-0.008, -10.845, 6.817], [-3.044, -10.837, 6.813], [-4.561, -11.829, 7.157], [-3.026, -5.718, 7.174], [-6.066, -5.704, 7.178], [-1.532, -11.811, 7.245], [-4.567, -1.501, 7.38], [-1.532, -1.498, 7.398], [-6.07, -7.622, 7.412], [-3.026, -7.636, 7.412], [-1.527, -3.38, 8.092], [-4.558, -3.373, 8.1], [-3.009, -9.524, 8.174], [-6.074, -9.518, 8.177], [-0.007, -1.31, 8.758], [-1.521, -7.45, 8.84], [-4.538, -7.45, 8.885], [-3.046, -1.318, 8.913], [-0.042, -3.244, 9.354], [-1.474, -9.321, 9.558], [-4.534, -9.323, 9.56], [-3.105, -3.116, 9.731], [-4.502, -11.217, 9.874], [-0.029, -5.108, 9.944], [-3.076, -5.033, 9.95], [-1.572, -6.047, 10.044], [-5.933, -0.061, 10.057], [-4.569, -6.055, 10.115], [-2.989, 0.053, 10.134], [-1.385, -11.248, 10.187], [-4.763, -2.88, 10.687], [-1.48, -2.848, 10.706], [-2.995, -9.09, 10.773], [-6.046, -9.013, 10.802], [-1.58, -6.806, 11.734], [-4.515, -6.731, 11.868], [-5.885, -0.58, 11.874], [-2.959, -0.179, 11.969], [-0.1, -2.667, 12.148], [-0.021, -7.795, 12.354], [-3.04, -7.972, 12.359], [-1.243, -11.527, 12.572], [-4.523, -2.656, 13.427], [-4.175, -0.727, 13.452], [-4.736, -10.011, 14.028], [-4.267, -4.159, 14.685], [-1.206, -4.617, 14.374], [-1.43, -9.128, 14.524], [-1.428, -0.811, 14.806], [-1.181, -6.597, 16.491], [-1.046, -10.967, 16.747], [-1.196, -2.705, 16.784], [-4.251, -2.451, 16.886], [-4.221, -6.693, 16.512], [-4.101, -10.784, 16.719], [-4.278, -8.669, 18.677], [-4.274, -0.644, 19.051], [-4.15, -4.659, 18.707], [-1.138, -4.683, 18.758], [-1.223, -8.8, 18.626], [-1.237, -0.611, 18.902], [-1.263, -10.779, 20.936], [-1.26, -2.616, 20.978], [-1.437, -6.78, 20.586], [-4.49, -6.661, 20.797], [-4.277, -10.559, 20.97], [-4.266, -2.938, 21.231]]}, "structure_relaxed_in_r2scan": {"lattice_angstrom": [[-6.077, 0.0, 0.0], [0.0, -12.256, 0.0], [-2.748, -1.904, 37.436]], "species": ["Sb", "Sb", "Sc", "Sb", "Sb", "Sc", "Sc", "O", "Sc", "Sc", "Sc", "O", "O", "O", "O", "O", "O", "O", "O", "Ga", "Ga", "Ga", "O", "Ga", "O", "O", "O", "Ga", "Ga", "Ga", "Ga", "O", "O", "O", "O", "O", "O", "O", "O", "Ga", "Ga", "Ga", "Ga", "O", "O", "O", "O", "Ga", "Ga", "Ga", "Ga", "O", "O", "O", "O", "O", "O", "O", "O", "Ga", "Ga", "Ga", "Ga", "O", "O", "O", "O", "Ga", "Ga", "Ga", "Ga", "O", "O", "O", "O", "O", "O", "O", "O", "Ga", "Ga", "Ga", "Ga", "O", "O", "O", "O", "Ga", "Ga", "Ga", "Ga", "O", "O", "O", "O", "O", "O", "O", "O", "Ga", "Ga", "Ga", "Ga", "O", "O", "O", "O", "Ga", "Ga", "Ga", "Ga", "O", "O", "O", "O", "O", "O", "O", "O", "Ga", "Ga", "Ga", "Ga", "O", "O", "O", "O", "Ga", "Ga", "Ga", "Ga", "O", "O", "O", "O", "O", "O", "O", "O", "Ga", "Ga", "Ga", "Ga", "O", "O", "O", "O", "Ga", "Ga", "Ga", "Ga", "O", "O", "O", "O", "O", "O", "O", "O", "Ga", "Ga", "Ga", "Ga", "O", "O", "O", "Ga", "Ga", "Ga", "Ga", "O", "O", "O", "O", "O", "O", "O", "O", "O", "Sc", "Sc", "Sc", "Sc", "O", "Sc", "Sb", "Sc", "Sb", "Sb", "Sb", "Sc", "Sc", "Sc", "Sb", "Sb", "Sb", "Sc", "Sc", "Sc", "Sb", "Sb", "Sb", "Sc", "Sc", "Sc", "Sb", "Sb", "Sb"], "cartesian_positions_angstrom": [[-4.653, -2.903, -14.729], [-4.333, -11.012, -14.479], [-1.453, -11.024, -14.859], [-4.667, -6.6, -14.484], [-1.28, -5.705, -14.048], [-1.802, -2.826, -13.536], [-5.996, -8.949, -13.0], [-0.865, -10.788, -12.986], [-3.054, -7.252, -12.235], [-4.865, -4.117, -12.199], [-5.959, -0.149, -12.177], [-3.089, -2.914, -12.0], [-0.177, -2.388, -11.933], [-4.532, -8.479, -11.72], [-1.434, -8.289, -11.776], [-5.946, -5.681, -10.831], [-3.068, -5.917, -10.766], [-4.629, -12.221, -10.703], [-1.34, -0.078, -10.671], [-3.027, -2.769, -10.168], [-0.13, -2.675, -10.081], [-1.484, -8.971, -10.08], [-4.628, -3.676, -10.01], [-4.516, -9.038, -9.986], [-2.975, -10.02, -9.866], [-6.064, -9.98, -9.859], [-1.557, -3.753, -9.717], [-1.427, -5.663, -9.724], [-2.97, -11.928, -9.761], [-4.566, -5.671, -9.51], [-6.059, -11.832, -9.353], [-1.498, -7.525, -8.894], [-3.036, -1.428, -8.874], [-4.55, -7.588, -8.831], [-6.066, -1.467, -8.716], [-3.088, -5.509, -8.135], [-6.058, -5.515, -8.119], [-4.568, -11.646, -8.069], [-1.508, -11.659, -8.072], [-3.04, -7.359, -7.432], [-0.005, -7.375, -7.42], [-4.545, -1.262, -7.397], [-1.516, -1.264, -7.379], [-4.546, -3.188, -7.13], [-3.04, -9.289, -7.129], [-0.009, -9.298, -7.122], [-1.522, -3.175, -7.045], [-3.035, -4.193, -6.815], [-6.073, -4.174, -6.813], [-1.53, -10.3, -6.809], [-4.558, -10.292, -6.801], [-4.561, -7.048, -6.258], [-3.037, -0.916, -6.255], [-1.525, -7.037, -6.268], [0.01, -0.905, -6.233], [-4.556, -10.747, -5.025], [-3.04, -4.639, -5.028], [-1.522, -10.75, -5.028], [0.004, -4.633, -5.03], [-4.557, -7.505, -4.484], [-3.038, -1.377, -4.484], [-1.519, -7.505, -4.484], [0.0, -1.377, -4.484], [-4.557, -2.371, -4.196], [-3.038, -8.498, -4.196], [-1.519, -2.371, -4.196], [0.0, -8.498, -4.196], [-4.557, -4.28, -3.866], [-3.038, -10.408, -3.866], [-1.519, -4.28, -3.866], [0.0, -10.408, -3.866], [-4.557, -6.171, -3.178], [-3.038, -0.043, -3.178], [-1.519, -6.171, -3.178], [0.0, -0.043, -3.178], [-4.557, -10.242, -2.462], [-3.038, -4.115, -2.462], [-1.519, -10.242, -2.462], [0.0, -4.115, -2.462], [-4.557, -12.133, -1.775], [-3.038, -6.005, -1.775], [-1.519, -12.133, -1.775], [0.0, -6.005, -1.775], [-4.557, -1.787, -1.445], [-3.038, -7.915, -1.445], [-1.519, -1.787, -1.445], [0.0, -7.915, -1.445], [-4.557, -8.908, -1.156], [-3.038, -2.78, -1.156], [-1.519, -8.908, -1.156], [0.0, -2.78, -1.156], [-4.557, -5.652, -0.616], [-3.038, -11.78, -0.616], [-1.519, -5.652, -0.616], [0.0, -11.78, -0.616], [-4.557, -9.376, 0.616], [-3.038, -3.248, 0.616], [-1.519, -9.376, 0.616], [0.0, -3.248, 0.616], [-4.557, -6.119, 1.156], [-3.038, -12.247, 1.156], [-1.519, -6.119, 1.156], [0.0, -12.247, 1.156], [-4.557, -0.985, 1.445], [-3.038, -7.113, 1.445], [-1.519, -0.985, 1.445], [0.0, -7.113, 1.445], [-4.557, -2.894, 1.775], [-3.038, -9.022, 1.775], [-1.519, -2.894, 1.775], [0.0, -9.022, 1.775], [-4.557, -4.785, 2.462], [-3.038, -10.913, 2.462], [-1.519, -4.785, 2.462], [0.0, -10.913, 2.462], [-4.557, -8.857, 3.178], [-3.038, -2.729, 3.178], [-1.519, -8.857, 3.178], [0.0, -2.729, 3.178], [-4.557, -10.747, 3.866], [-3.038, -4.619, 3.866], [-1.519, -10.747, 3.866], [0.0, -4.619, 3.866], [-4.557, -0.401, 4.196], [-3.038, -6.529, 4.196], [-1.519, -0.401, 4.196], [0.0, -6.529, 4.196], [-4.557, -7.522, 4.484], [-3.038, -1.394, 4.484], [-1.519, -7.522, 4.484], [0.0, -1.394, 4.484], [-4.553, -4.267, 5.023], [-3.037, -10.399, 5.033], [-1.52, -4.266, 5.018], [-0.005, -10.404, 5.039], [-4.551, -8.0, 6.262], [-3.04, -1.825, 6.269], [-1.51, -8.0, 6.253], [-0.01, -1.836, 6.243], [-1.512, -4.72, 6.792], [-4.542, -4.714, 6.805], [-0.008, -10.853, 6.82], [-3.047, -10.841, 6.815], [-4.56, -11.841, 7.104], [-3.028, -5.723, 7.104], [-6.065, -5.722, 7.092], [-1.534, -11.824, 7.188], [-4.564, -1.514, 7.405], [-1.529, -1.511, 7.416], [-6.071, -7.629, 7.411], [-3.026, -7.642, 7.413], [-1.498, -3.375, 8.059], [-4.576, -3.369, 8.074], [-3.012, -9.519, 8.137], [-6.08, -9.516, 8.147], [-0.008, -1.297, 8.745], [-1.522, -7.444, 8.797], [-4.54, -7.442, 8.828], [-3.046, -1.325, 8.912], [-0.046, -3.238, 9.379], [-1.476, -9.316, 9.564], [-4.543, -9.322, 9.559], [-3.112, -3.105, 9.822], [-4.503, -11.216, 9.838], [-0.027, -5.126, 9.86], [-3.075, -5.036, 9.896], [-1.57, -6.045, 10.025], [-5.947, -0.048, 10.063], [-4.569, -6.056, 10.087], [-3.006, 0.043, 10.175], [-1.407, -11.235, 10.152], [-4.772, -2.9, 10.682], [-1.461, -2.87, 10.699], [-3.012, -9.044, 10.714], [-6.044, -8.954, 10.75], [-1.577, -6.83, 11.682], [-4.517, -6.727, 11.822], [-5.886, -0.581, 11.836], [-2.949, -0.236, 11.986], [-0.106, -2.645, 12.239], [-0.021, -7.764, 12.387], [-3.042, -7.952, 12.341], [-1.238, -11.583, 12.594], [-4.494, -2.7, 13.39], [-4.1, -0.786, 13.563], [-4.686, -10.004, 13.992], [-4.255, -4.266, 14.616], [-1.196, -4.666, 14.327], [-1.477, -9.184, 14.474], [-1.256, -0.902, 14.764], [-1.208, -6.688, 16.482], [-1.197, -10.993, 16.741], [-1.225, -2.791, 16.783], [-4.26, -2.567, 16.816], [-4.248, -6.733, 16.438], [-4.237, -10.911, 16.633], [-4.287, -8.747, 18.599], [-4.296, -0.745, 18.964], [-4.234, -4.767, 18.665], [-1.197, -4.784, 18.712], [-1.24, -8.829, 18.618], [-1.263, -0.684, 18.833], [-1.233, -10.846, 20.857], [-1.248, -2.713, 20.884], [-1.383, -6.797, 20.638], [-4.446, -6.785, 20.775], [-4.253, -10.693, 20.856], [-4.281, -2.962, 20.995]]}}], "notes_on_the_results": {"notes": ["in cells 1, 2, 3 and 4 one or more of the contact's atoms have at least four O neighbours, as in their oxide, which the mixed layer's thickness can miss; the barrier is that of this reacted interface", "in cells 1, 2, 3 and 4 the two interfaces together hold much more O than the semiconductor's formula gives, as the search could add and remove atoms; a real contact with less O to draw on could have another barrier", "at electron barriers under 0.31 eV the Fermi level is inside r²SCAN's own conduction band, whose electrons may hold the barrier up", "in 1 of its 4 cells the two crystals have mixed, so the interface isn't abrupt: the barrier there is that of the mixed layer found, and not of the contact's own crystal and face, and the interface energy includes the heat of that reaction, as far as this thin cell and short search let it go", "the search could add or remove atoms at the chemical potentials given, as if from a reservoir, and the interface energy includes what that gained; had the two crystals been their only source, with pure elements left over, the same cells would give 0.06 J/m², or less if those elements reacted in turn", "the valence edge is the highest level on the k-mesh, without spin–orbit coupling, so the gap and the hole barrier may be a little over this method's converged values"]}, "run_times": ["structure search with the learned potential PET-MAD, 4 runs (200 to 209 atoms): 740 to 1,051 s each on 16 vCPUs (AMD EPYC).", "r²SCAN relaxation, 4 runs (200 to 209 atoms): 457 to 649 s each on 16 vCPUs (Intel Xeon).", "r²SCAN single point (206 atoms): 1,847 s on 16 vCPUs (Intel Xeon).", "r²SCAN single point (209 atoms): 211 s on 60 vCPUs (Intel Xeon).", "r²SCAN single point, 2 runs (200 to 208 atoms): 160 to 269 s each on 16 vCPUs (Intel Xeon)."]}